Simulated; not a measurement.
{"formula": "Hf3MnB7", "space_group": "Cmcm", "property": "relaxed structure and formation energy", "method": {"name": "r²SCAN", "program": "dft", "known_error": "On magnetic metals in our tests, it missed measured formation enthalpies by 0.08 eV per atom and volumes by 2% on average. Its competing phases and elements may have used any of our builds. Put on one zero, their energies agreed within 0.13 meV per atom in nine of ten, but about one magnetic run in fifty ended in another state."}, "notes": ["A learned potential took the relaxation's first steps, and DFT finished it. No distortion of lower symmetry was looked for, except any that an order of spins or orbitals brings, so the crystal may be unstable against one.", "The values with spin–orbit coupling rest on a further run, with no atom moved and the spins started along c. All the others leave it out.", "The hull is built from a list of measured and predicted phases of these elements, in the same method. Most of those were relaxed by a learned potential and then loosely by DFT, which in a few left the potential's cell as it was.", "In our tests the cohesive energies of 22 transition metals missed by 0.4 eV per atom on average, and a compound carries its elements' errors in proportion.", "The states at the Fermi level are averaged over about 0.1 eV.", "A label such as Hf1 counts that element's sites, in the structure's order.", "Our list of phases has no other structure of this formula, so none was compared.", "r²SCAN can give a metal moments that are too large, or that the real one lacks, and can choose the wrong order."], "caution": "Some of these results are doubtful; see the notes after them.", "values": {"formation_energy_eV_per_atom": -0.878, "energy_above_hull_meV_per_atom": 83, "cohesive_energy_eV_per_atom": 6.85, "band_gap_eV": 0.0, "states_at_fermi_level_per_eV_per_atom": 0.2, "unenhanced_sommerfeld_coefficient_mJ_per_K2_per_mol_of_atoms": 0.47, "density_g_per_cm3": 10.34, "volume_Å3_per_atom": 9.72, "magnetic_order": "ferromagnetic", "kind_of_order_is_decided_in_this_method": false, "net_moment_μB_per_formula_unit": 1.68, "formation_energy_with_spin_orbit_eV_per_atom": -0.878, "band_gap_with_spin_orbit_eV": 0.0, "states_at_fermi_level_with_spin_orbit_per_eV_per_atom": 0.2, "dimensions_of_bonding": 3, "is_polar": false, "nearest_neighbours_Å": {"B–B": 1.74, "Mn–B": 2.2, "Hf–B": 2.46}, "neighbours": {"Hf1": "11 B at 2.51 to 2.87 Å, 1 Mn at 2.93 Å and 8 Hf (4 at 3.21, 2 at 3.23 and 2 at 3.43 Å)", "Hf2": "11 B at 2.46 to 2.52 Å, 2 Mn at 2.87 and 2.89 Å and 7 Hf at 3.21 to 3.49 Å", "Mn": "10 B (4 at 2.20, 4 at 2.22 and 2 at 2.26 Å) and 5 Hf (2 at 2.87, 2 at 2.89 and 1 at 2.93 Å)", "B1": "2 B at 1.79 Å (104° apart), 2 Mn at 2.26 Å and 5 Hf (4 at 2.49 and 1 at 2.87 Å)", "B2": "3 B (1 at 1.75 and 2 at 1.85 Å) and 6 Hf at 2.46 to 2.56 Å", "B3 and B4": "3 B at 1.74 to 1.79 Å, 2 Mn at 2.20 to 2.22 Å and 4 Hf at 2.46 to 2.51 Å"}, "shortest_distances_of_other_pairs_Å": {"Mn–Mn": 3.23}, "lowest_mixture_of_other_formulas": [{"formula": "HfB2", "space_group": "P6/mmm", "share_of_atoms": 0.818, "formation_energy_eV_per_atom": -1.07, "structure_is_from": "the Materials Project"}, {"formula": "MnB", "space_group": "Pnma", "share_of_atoms": 0.182, "formation_energy_eV_per_atom": -0.468, "structure_is_from": "the Materials Project"}], "energy_above_that_mixture_meV_per_atom": 83}, "structure": {"cell": {"a": 3.234, "b": 14.756, "c": 8.964}, "sites": [["Hf", "4c", 0, 0.2474, 0.25], ["Hf", "8f", 0, 0.1068, 0.5551], ["Mn", "4c", 0, 0.0488, 0.25], ["B", "4c", 0, 0.4417, 0.25], ["B", "8f", 0, 0.2733, 0.5326], ["B", "8f", 0, 0.3677, 0.6514], ["B", "8f", 0, 0.4835, 0.5931]], "relaxed_in": "r²SCAN", "before_relaxation": {"source": "a calculated one from the Alexandria database", "space_group": "Cmcm", "cell": {"a": 3.266, "b": 14.739, "c": 8.926}, "sites": [["Hf", "4c", 0, 0.2465, 0.25], ["Hf", "8f", 0, 0.1067, 0.5542], ["Mn", "4c", 0, 0.0475, 0.25], ["B", "4c", 0, 0.4429, 0.25], ["B", "8f", 0, 0.273, 0.5332], ["B", "8f", 0, 0.3683, 0.6525], ["B", "8f", 0, 0.4833, 0.5952]]}}, "notes_on_the_results": {"notes": ["The formation energy is relative to hcp Hf, antiferromagnetic δ-Mn (lower in r²SCAN than its usual form) and α-rhombohedral B.", "The magnetic order is undecided, since the lowest states are too close to rank with confidence."]}, "run_times": {"relaxation_and_ground_state": ["The learned potential PET-OMat, first guess at the structure, which DFT may not use (22 atoms): 10 s on 4 vCPUs (AMD EPYC).", "r²SCAN single point, 2 runs (22 atoms): 29 s (81 k-points, spin-polarised) and 41 s (192 k-points, light settings) on 4 vCPUs (Intel Xeon).", "r²SCAN single point, 19 runs: from 12 s (22 atoms, 144 k-points, spin-polarised, light settings) to 7.7 min (88 atoms, 48 k-points, spin-polarised, light settings) on 16 vCPUs (Intel Xeon), summing to 21 min.", "r²SCAN relaxation, 7 runs: from 25 s (22 atoms, 240 k-points, 6 steps) to 9.8 min (88 atoms, 60 k-points, spin-polarised, 7 steps) on 16 vCPUs (Intel Xeon), summing to 24 min.", "r²SCAN single point with band energies (22 atoms, 450 k-points, bands at 208 k-points, spin-polarised): 80 s on 16 vCPUs (Intel Xeon).", "r²SCAN single point with density of states (22 atoms, 80 k-points, 640-point k-mesh for the density of states, spin-polarised): 37 s on 16 vCPUs (Intel Xeon).", "r²SCAN+SOC single point with density of states (22 atoms, 80 k-points, 640-point k-mesh for the density of states): 1.9 min on 16 vCPUs (Intel Xeon).", "Together these used 13 vCPU-hours."]}}